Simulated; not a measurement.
{"formula": "Ac2UNpO8", "space_group": "P-1", "property": "band gap", "method": {"name": "HSE06, without phonons or spin–orbit coupling", "program": "dft", "known_error": "We have no test on such magnets, and in our tests on four magnetic dioxides of actinides HSE06 missed the measured gap by 0.3 eV on average."}, "notes": ["The least direct gap is taken within one spin.", "HSE06's band edges were sought on its k-mesh, at points where the ground state's bands lie at or near their edges, and where its own levels pointed to a narrower gap. So a place that symmetry doesn't fix is usually taken from those bands, and is only rough.", "Spin–orbit coupling, which is left out, splits a partly filled f shell, and may change this gap markedly.", "Coordinates of k are in the reciprocal axes of the conventional cell.", "The remaining notes are on the crystal's structure and ground state.", "A partly filled 5f shell has several states in r²SCAN, and a calculation can end in one that is up to 0.1 eV per atom above the lowest, with another gap and another ranking of the magnetic orders.", "The ground state's moments on uranium and neptunium are the spins alone, without the orbital moments that spin–orbit coupling brings. The real moments on uranium and neptunium, and their order, may be quite different, or they may vanish.", "r²SCAN puts the filled 5f levels of uranium and neptunium too high and the empty ones too low, so the real gap may be much wider than r²SCAN's, as it was by 1.5 to 2 eV in our tests of three dioxides.", "r²SCAN can choose the wrong magnetic order, or give one to a crystal that really has none."], "caution": "The crystal's structure or ground state is in some doubt; see the notes after the results.", "structure": {"cell": {"a": 3.995, "b": 5.75, "c": 7.984, "alpha": 85.36, "beta": 89.42, "gamma": 85.31}, "sites": [["Ac", "2i", 0.5004, 0.4995, 0.2498], ["U", "1a", 0, 0, 0], ["Np", "1b", 0, 0, 0.5], ["O", "2i", 0.0387, 0.2184, 0.2764], ["O", "2i", 0.0361, 0.2231, 0.7784], ["O", "2i", 0.4421, 0.7809, 0.4813], ["O", "2i", 0.4464, 0.778, 0.9816]], "relaxed_in": "r²SCAN", "starting_structure": "a calculated one from the Alexandria database"}, "values": {"band_gap_eV": 2.56, "gap_type": "indirect", "valence_top_at": "near k = (0.13, 0.06, 0.5)", "conduction_bottom_at": "zone-boundary point k = (0.5, 0.5, 0)", "least_direct_gap_eV": 2.72, "least_direct_gap_at": "zone-boundary point k = (0.5, 0.5, 0)", "band_gap_with_spin_orbit_eV": null}, "ground_state": {"method": "r²SCAN", "program": "dft", "energy_above_hull_meV_per_atom": 65, "band_gap_eV": 0.66, "band_gap_with_spin_orbit_eV": 0.53, "magnetic_order": "ferromagnetic", "kind_of_order_is_decided_in_this_method": false}, "notes_on_the_results": {"notes": ["Both edges belong to the majority spin.", "HSE06 with spin–orbit coupling isn't set up here for magnets. The change that the coupling makes in r²SCAN would leave a gap of 2.43 eV, but what it does to this partly filled shell there needn't hold in HSE06.", "The remaining notes are on the crystal's structure and ground state.", "The magnetic order is undecided, since the lowest states are too close to rank with confidence."]}, "run_times": {"this_property": ["HSE06 single point with band energies, 2 runs (12 atoms, 36 k-points, bands at 6 k-points, spin-polarised): 8.5 to 9.1 min each on 16 vCPUs (Intel Xeon).", "PBEsol+U single point, 2 runs (12 atoms, 18 k-points, spin-polarised): 43 to 75 s each on 4 vCPUs (Intel Xeon).", "PBEsol+U search for the lowest filling of the orbitals (12 atoms, 18 k-points, spin-polarised, light settings): 2.4 min on 4 vCPUs (Intel Xeon).", "Together these used 5.0 vCPU-hours."]}}